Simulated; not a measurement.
{"defect": "Ge in place of Si", "place": "1.7 Å into the amorphous SiO₂ from interface 1, Si₃N₄ under SiO₂", "stack": "SiO₂ on Si₃N₄", "series": ["Ge on the Si site of amorphous SiO₂ in a stack of SiO₂ on Si₃N₄, by its depth at interface 1, Si₃N₄ under SiO₂"], "model": "The clean cell has 264 atoms and is 11.3 × 11.3 Å in the plane. It repeats 14 Å of amorphous Si₃N₄ and 12 Å of amorphous SiO₂, with no vacuum. The two glasses are one small, fully bonded network, of about 2.8 g/cm³ in the nitride and 2.3 in the oxide. 7% of the nitride's atoms are H, which its band edges and permittivity leave out. The cell is one of 48 networks that were annealed by switching bonds under a model of springs, with 11 H atoms on chosen sorts of site. The learned potential PET-MAD relaxed the lowest, and r²SCAN chose among eight for a low energy, a clean gap and a usual density. The cell was aged until 47 anneals and pushes with PET-MAD proposed nothing that r²SCAN put 0.01 eV lower. r²SCAN then relaxed its atoms and its period. A real interface has many local structures, and this is only one.", "method": "Plane-wave PAW DFT in our DFT code, with waves that fade out about a cutoff of 510 eV and end at 561, the one k-point (¼, ¼, ¼) and 0.01 eV of Gaussian smearing. The meta-GGA r²SCAN and the screened hybrid HSE06 each relaxed all the atoms, at a fixed lattice. The learned potential PET-MAD, which knows no charge, relaxed 48 starts near this site and proposed 11 forms. Rough neutral single points, and then the relaxed states' orbitals, suggested which charges could be stable with the Fermi level between about -1.6 and 5.1 eV on HSE06's scale below. No charge past ±4 was tried, nor past ±2 in a cell that differs from the clean one only by an O atom or an added H. r²SCAN relaxed the likeliest forms, and some that were built by rule, with the charge 0, −1, −2, −3 or −4. In each charge that it held, it also relaxed any new form among the lowest two that another learned potential found from those forms and 32 or more distortions. That search had two rounds, whose starts and forms are counted together, repeats included. The second had more and other distortions, and handed up to twice as many forms to r²SCAN. HSE06 relaxed the lowest of them and further starts, with the charge 0, −1 or −2. Each charge's lowest state was then solved again, in every functional, with a free spin and a search for lower electronic states. A charge counts only if it stays at the defect. Its periodic images are removed by this study's own solution of Komsa and Pasquarello's model, with a Gaussian charge and a fitted dipole between layers of calculated permittivity, lined up at the far atoms. As a check, HSE06 relaxed each state again in a cell of twice the area, without that search. A layer's band edges are calculated apart, in the same functional on a k-mesh, and lined up by the potential at its inner atoms. They are the bulk material's, and lack a thin layer's confinement, though a monolayer's are those of the lone sheet. A crystal's have r²SCAN's shift from spin–orbit coupling, which nothing else has, and a glass's lie in the tails of its bands. No energy has vibrations or temperature.", "known_errors": "Against 10 measured levels of dangling bonds at Si and SiC under SiO₂, HSE06 was 0.58 eV off on average (28% of the gap). That failed our check, as it did no better between like cases than predicting no change. On Si its +1/0 levels were on average 0.31 eV too low (28%), and its 0/−1 levels 0.13 eV too high (12%). On SiC those of a C adatom over a second-layer C, which may not be the measured centre, were 2.01 eV too high (62%). Against 46 measured levels of main-group defects in bulk crystals, placed in the middle of such stacks' channels, HSE06 gave a value for 43, and was 0.13 eV off on average (7% of the gap). That missed our marks, but beat predicting no change between like cases. Against 24 measured levels of transition metals placed likewise, HSE06 was 0.18 eV off on average (13% of the gap). That passed our check. Against 9 measured levels in insulators, which are less surely assigned, HSE06 gave a value for 7, and was 0.54 eV off on average (8% of the insulator's calculated gap), mostly too low. That missed our marks, but beat predicting no change between like cases. Against 36 measured valence offsets at insulators, HSE06 was 0.73 eV off on average (36% of their size), mostly too low. That missed our marks, but beat predicting no change between like cases. HSE06's isotropic hyperfine couplings were a median of 22% from 9 measured ones. That missed our marks, but beat predicting no change between like cases. This stack's HSE06 barrier for holes from amorphous Si₃N₄ into amorphous SiO₂, as a mean over its interfaces, is 0.28 eV (11%) under one laboratory's measurement. At the nitride's K centre (a dangling bond on Si with three N behind it), HSE06 had the neutral's spin on that Si, as measured, at 6 of 6 sites, and the measured negative U at 2 of 6 sites (with no value at 1). The mean of its two levels was 1.22 eV too low (27% of the gap). This is no independent check. A 4×4 k-mesh moved r²SCAN's formation energies of seven defects by up to 0.03 eV (about 1%) in a stack on Si that is 12 Å wide, and a Si vacancy's by 0.18 eV (about 5%) in one of 11 Å. The search for forms had one round unless the method says two, and it can miss a lower one, above all in a glass. After one round, a harder search put some charge over 0.1 eV lower in r²SCAN in 18 of 70 random defects, by 0.55 eV on average (19% of those formation energies) and up to 1.3. After two, a third round did so in 8 of 50 others, by 0.47 eV on average (23% of those formation energies) and up to 1.0. A state with fewer than two unpaired electrons had our DFT code's light search for lower electronic states, and its standard one lowered none of 180 such states. In 139 defects, VASP's r²SCAN levels on the same structures differed by 0.02 eV on average (0.8% of the first layer's HSE06 gap).", "notes": ["The defect may have further levels in its own layer's wider gap, since a charge whose orbital lies in the bands of amorphous Si₃N₄ can't be kept on it here."], "conventions": "Edges, levels and orbitals count from each functional's own valence edge of amorphous Si₃N₄, where that layer comes nearest to the defect. A formation energy has the Fermi level there, and exchanges atoms with Ge and Si. A solid element has its r²SCAN structure, a dense k-mesh, and no spin unless it's Cr, Mn, Fe, Co or Ni. Atoms keep their numbers in the clean stack. The near atoms' places count from the defect's centre, with z across the layers. Each is at its periodic image nearest that, so a bond may cross the cell's edge. An IAO charge is an atom's charge in our DFT code's intrinsic atomic orbitals. A distortion includes any shift of whole layers against each other, which so small a cell can exaggerate.", "the_site_in_the_clean_stack_in_HSE06": {"atoms": [{"atom": "Si181", "bonds_angstrom": ["O 1.631", "O 1.637", "O 1.648", "O 1.655"], "bond_angles_degrees": [101.8, 105.6, 106.9, 109.9, 112.9, 119.3], "iao_charge": 1.83}]}, "band_edges_eV": {"HSE06": {"amorphous Si₃N₄": {"valence": 0.0, "conduction": 4.44}, "amorphous SiO₂": {"valence": -2.41, "conduction": 5.06}}, "HISS": {"amorphous Si₃N₄": {"valence": 0.0, "conduction": 5.27}, "amorphous SiO₂": {"valence": -2.63, "conduction": 5.91}}, "TASK": {"amorphous Si₃N₄": {"valence": 0.0, "conduction": 4.51}, "amorphous SiO₂": {"valence": -2.34, "conduction": 6.16}}, "r²SCAN": {"amorphous Si₃N₄": {"valence": 0.0, "conduction": 3.55}, "amorphous SiO₂": {"valence": -2.18, "conduction": 4.18}}}, "lowest held charges as the Fermi level rises through the gap of amorphous Si₃N₄": {"HSE06": ["0", "−2"], "HISS": ["0", "−2"], "TASK": ["0", "−2"], "r²SCAN": ["0", "−2"]}, "charge_transition_levels": [{"charges": "0/−1", "eV": {"HSE06": 3.05, "HISS": 3.74, "TASK": 2.71, "r²SCAN": 2.26}, "against amorphous Si₃N₄": {"in the gap": ["HSE06", "HISS", "TASK", "r²SCAN"]}, "in_HSE06": {"both_charges_can_be_the_lowest": false, "mass_weighted_distortion_angstrom_root_u": 15.4, "note": "The two charges differ in their bonds, so the distortion and any relaxation energy include that rebonding, which may have a barrier.", "from the edges of amorphous Si₃N₄, eV": {"over_valence": 3.05, "under_conduction": 1.39}, "from the edges of amorphous SiO₂, eV": {"over_valence": 5.46, "under_conduction": 2.01}, "eV in a cell of twice the area": 3.09}}, {"charges": "0/−2", "eV": {"HSE06": 2.7, "HISS": 3.34, "TASK": 2.35, "r²SCAN": 1.98}, "against amorphous Si₃N₄": {"in the gap": ["HSE06", "HISS", "TASK", "r²SCAN"]}, "in_HSE06": {"both_charges_can_be_the_lowest": true, "mass_weighted_distortion_angstrom_root_u": 15.6, "note": "The two charges differ in their bonds, so the distortion and any relaxation energy include that rebonding, which may have a barrier.", "from the edges of amorphous Si₃N₄, eV": {"over_valence": 2.7, "under_conduction": 1.75}, "from the edges of amorphous SiO₂, eV": {"over_valence": 5.11, "under_conduction": 2.36}, "eV in a cell of twice the area": 2.68}}, {"charges": "−1/−2", "eV": {"HSE06": 2.34, "HISS": 2.94, "TASK": 1.98, "r²SCAN": 1.7}, "against amorphous Si₃N₄": {"in the gap": ["HSE06", "HISS", "TASK", "r²SCAN"]}, "in_HSE06": {"both_charges_can_be_the_lowest": false, "mass_weighted_distortion_angstrom_root_u": 2.9, "from the edges of amorphous Si₃N₄, eV": {"over_valence": 2.34, "under_conduction": 2.1}, "from the edges of amorphous SiO₂, eV": {"over_valence": 4.75, "under_conduction": 2.72}, "at the fixed atoms of charge −1": {"vertical_level_eV": 3.83, "relaxation_energy_eV": 1.48}, "at the fixed atoms of charge −2": {"vertical_level_eV": 1.0, "relaxation_energy_eV": 1.35}, "eV in a cell of twice the area": 2.28}}], "U = E(q+1) + E(q−1) − 2E(q), in eV, by q": {"−1": {"HSE06": -0.71, "HISS": -0.81, "TASK": -0.73, "r²SCAN": -0.57}}, "charge_states": [{"charge": "0", "formation_energy_eV": {"HSE06": 3.31, "HISS": 3.5, "r²SCAN": 3.41}, "in_HSE06": {"net_spin_moment_mu_B": 0, "atoms": [{"atom": "Ge265", "bonds_angstrom": {"O248": 1.746, "O235": 1.75, "O190": 1.768, "O194": 1.768}, "bond_angles_degrees": [100.4, 105.2, 107.8, 110.8, 113.2, 118.9], "iao_charge": 1.7}], "new_bonds_angstrom": {"O190–Ge265": 1.77, "O194–Ge265": 1.77, "O235–Ge265": 1.75, "O248–Ge265": 1.75}, "largest_move_of_a_host_atom_angstrom": {"within 5 Å": 0.16, "beyond": 0.07}, "localised_orbitals": [{"eV": 4.78, "spin": "both", "filling": 0.0, "share_on_the_near_atoms": 0.67, "largest_shares": {"Ge265": 0.23, "O248": 0.09, "O190": 0.09, "O194": 0.08}}], "included_correction_for_periodic_images_eV": 0.0, "near_atoms_angstrom": {"Ge265": [0.0, 0.0, 0.0], "O248": [1.43, 0.5, -0.87], "O235": [-1.13, -0.18, -1.32], "O190": [-0.76, 1.14, 1.12], "O194": [0.21, -1.53, 0.85], "Si122": [-2.18, -1.4, -1.33], "O262": [-1.33, -2.7, -0.84], "Si100": [-0.59, -2.46, 1.97], "Si155": [-2.12, 1.37, 2.02], "Si169": [2.3, 0.25, -2.25], "O264": [-0.06, 2.12, -2.67], "O246": [-3.31, -1.13, -0.23], "O232": [-2.99, 0.03, 2.13], "O200": [-2.19, -2.37, 1.82], "O193": [-0.05, -1.78, 3.34], "O219": [2.36, -0.53, 2.95], "Si138": [-3.33, -1.33, 1.37]}}, "change of HSE06's formation energy in a cell of twice the area, eV": 0.0, "higher_forms_without_the_electronic_search": {"r²SCAN": [{"eV_higher": 1.14, "net_spin_moment_mu_B": 0, "new_bonds_angstrom": {"Si102–O194": 1.63, "Si188–O262": 1.74, "O190–Ge265": 1.76, "O229–Ge265": 2.07, "O235–Ge265": 1.73, "O248–Ge265": 1.75, "O264–Ge265": 2.25}, "broken_bonds_angstrom": {"Si102–O262": 2.72}}]}}, {"charge": "−1", "formation_energy_eV": {"HSE06": 6.36, "HISS": 7.24, "r²SCAN": 5.67}, "in_HSE06": {"net_spin_moment_mu_B": 1, "atoms": [{"atom": "Ge265", "bonds_angstrom": {"O248": 1.785, "O235": 1.807, "O190": 1.812}, "bond_angles_degrees": [97.3, 111.3, 120.9], "iao_charge": 1.27}], "new_bonds_angstrom": {"Si102–O194": 1.7, "Si188–O262": 1.94, "O190–Ge265": 1.81, "O235–Ge265": 1.81, "O248–Ge265": 1.79}, "largest_move_of_a_host_atom_angstrom": {"within 5 Å": 1.72, "beyond": 0.58}, "hirshfeld_spins": {"Ge265": 0.53, "O190": 0.12, "O248": 0.11, "O235": 0.1}, "hyperfine_couplings_MHz": [{"atom": "Ge265", "isotope": "Ge-73", "isotropic": -719.0, "principal_values": [-758.8, -699.4, -699.0]}, {"atom": "O248", "isotope": "O-17", "isotropic": -106.0, "principal_values": [-146.6, -85.9, -85.6]}, {"atom": "O190", "isotope": "O-17", "isotropic": -68.6, "principal_values": [-111.4, -47.3, -47.1]}, {"atom": "O235", "isotope": "O-17", "isotropic": -28.0, "principal_values": [-67.8, -8.2, -7.9]}], "localised_orbitals": [{"eV": 0.39, "spin": "up", "filling": 1.0, "share_on_the_near_atoms": 0.94, "largest_shares": {"Ge265": 0.46, "O248": 0.13, "O190": 0.13, "O235": 0.11}}, {"eV": 2.94, "spin": "down", "filling": 0.0, "share_on_the_near_atoms": 0.95, "largest_shares": {"Ge265": 0.49, "O190": 0.12, "O248": 0.12, "O235": 0.11}}], "included_correction_for_periodic_images_eV": 0.09, "near_atoms_angstrom": {"Ge265": [-0.15, 0.47, -0.06], "O248": [1.32, 0.82, -1.02], "O235": [-1.62, 0.48, -1.1], "O190": [-0.74, 1.64, 1.19], "O194": [-0.37, -2.76, 0.06], "Si122": [-2.16, -0.98, -1.52], "O262": [-0.79, -1.75, -2.11], "O193": [0.21, -1.8, 2.44], "O232": [-2.55, -0.13, 1.91], "Si169": [2.27, 0.35, -2.27], "Si155": [-2.14, 1.42, 2.0], "O246": [-2.96, -1.6, -0.26], "Si100": [-0.63, -2.94, 1.63], "O264": [-0.1, 2.2, -2.72], "Si138": [-3.11, -1.52, 1.34], "O219": [2.53, -0.61, 2.93], "O200": [-2.2, -2.69, 1.96]}}, "change of HSE06's formation energy in a cell of twice the area, eV": 0.03, "higher_forms_without_the_electronic_search": {"HSE06": [{"eV_higher": 0.06, "net_spin_moment_mu_B": 1, "new_bonds_angstrom": {"Si102–O194": 1.66, "Si188–O262": 1.74, "O190–Ge265": 1.81, "O235–Ge265": 1.8, "O248–Ge265": 1.79}, "broken_bonds_angstrom": {"Si102–O262": 2.49}}], "r²SCAN": [{"eV_higher": 0.07, "net_spin_moment_mu_B": 1, "new_bonds_angstrom": {"Si102–O194": 1.69, "Si188–O262": 1.93, "O190–Ge265": 1.82, "O235–Ge265": 1.8, "O248–Ge265": 1.81}}, {"eV_higher": 0.53, "net_spin_moment_mu_B": 1, "new_bonds_angstrom": {"O190–Ge265": 1.92, "O194–Ge265": 1.94, "O235–Ge265": 1.84, "O248–Ge265": 1.92}}, {"eV_higher": 0.67, "net_spin_moment_mu_B": 1, "new_bonds_angstrom": {"Si188–O235": 1.74, "O190–Ge265": 1.82, "O194–Ge265": 1.82, "O248–Ge265": 1.78}}]}}, {"charge": "−2", "formation_energy_eV": {"HSE06": 8.71, "HISS": 10.18, "r²SCAN": 7.37}, "in_HSE06": {"net_spin_moment_mu_B": 0, "atoms": [{"atom": "Ge265", "bonds_angstrom": {"O248": 1.936, "O190": 1.963, "O235": 1.97}, "bond_angles_degrees": [88.0, 99.4, 115.9], "iao_charge": 0.85}], "new_bonds_angstrom": {"Si102–O194": 1.69, "Si188–O262": 1.89, "O190–Ge265": 1.96, "O235–Ge265": 1.97, "O248–Ge265": 1.94}, "largest_move_of_a_host_atom_angstrom": {"within 5 Å": 1.7, "beyond": 0.58}, "localised_orbitals": [{"eV": 1.9, "spin": "both", "filling": 1.0, "share_on_the_near_atoms": 0.95, "largest_shares": {"Ge265": 0.46, "O190": 0.14, "O248": 0.13, "O235": 0.11}}], "included_correction_for_periodic_images_eV": 0.57, "near_atoms_angstrom": {"Ge265": [-0.03, 0.33, 0.12], "O248": [1.38, 0.89, -1.09], "O235": [-1.58, 0.51, -1.08], "O190": [-0.82, 1.75, 1.23], "Si122": [-2.13, -0.92, -1.49], "O194": [-0.35, -2.83, 0.07], "O262": [-0.8, -1.77, -2.11], "O193": [0.19, -1.85, 2.5], "O232": [-2.58, -0.12, 1.96], "Si169": [2.3, 0.38, -2.27], "Si155": [-2.17, 1.45, 2.0], "O246": [-2.95, -1.59, -0.26], "Si100": [-0.64, -2.96, 1.63], "O264": [-0.1, 2.2, -2.75], "Si138": [-3.09, -1.5, 1.34], "O219": [2.54, -0.65, 2.96], "O200": [-2.2, -2.69, 1.95]}}, "change of HSE06's formation energy in a cell of twice the area, eV": -0.03, "higher_forms_without_the_electronic_search": {"HSE06": [{"eV_higher": 0.08, "net_spin_moment_mu_B": 0, "new_bonds_angstrom": {"Si122–Ge265": 2.46, "Si188–O235": 1.67, "O190–Ge265": 1.87, "O194–Ge265": 1.87, "O248–Ge265": 1.83}}], "r²SCAN": [{"eV_higher": 0.1, "net_spin_moment_mu_B": 0, "new_bonds_angstrom": {"Si122–Ge265": 2.47, "Si188–O235": 1.67, "O190–Ge265": 1.88, "O194–Ge265": 1.88, "O248–Ge265": 1.83}}, {"eV_higher": 0.32, "net_spin_moment_mu_B": 0, "new_bonds_angstrom": {"Si102–O194": 1.69, "Si188–O262": 1.9, "O190–Ge265": 1.95, "O235–Ge265": 1.95, "O248–Ge265": 1.95}}]}}], "to_add_to_HSE06's_formation_energies_eV": {"with Si from amorphous SiO₂ that is in equilibrium with the element O": -8.58}, "charges_tried_and_not_held": {"r²SCAN": {"−3": "the charge or a change of bonds went elsewhere in the stack", "−4": "the charge or a change of bonds went elsewhere in the stack"}}, "agreement_of_the_functionals": {"formation_energies_of_one_sign": "3 of 3"}, "run_times": ["r²SCAN relaxation in our DFT code (264 atoms): 37 s on 16 vCPUs (AMD EPYC).", "search of the defect's forms with the learned potential PET-MAD, 2 runs (264 atoms): 197 to 301 s each on 16 vCPUs (AMD EPYC, Intel Xeon).", "r²SCAN single point with a search for lower states in our DFT code (264 atoms): 89 s on 16 vCPUs (AMD EPYC).", "r²SCAN rough single points on the proposed forms in our DFT code, 4 runs (264 atoms): 31 to 116 s each on 16 vCPUs (AMD EPYC 9755).", "r²SCAN relaxation in our DFT code, 20 runs (264 atoms): 10 to 21 s each on one H100.", "relaxations with a learned potential, and not DFT, 6 runs (264 atoms): 9 to 15 s each on one shared H100.", "r²SCAN single point with a search for lower states in our DFT code, 3 runs (264 atoms): 12 to 19 s each on one H100.", "HSE06 relaxation in our DFT code (264 atoms): 22 s on one H200.", "HSE06 single point with a search for lower states in our DFT code (264 atoms): 29 s on one H200.", "HSE06 relaxation in our DFT code, 8 runs (264 to 528 atoms): 16 to 65 s each on one H100.", "HSE06 single point with a search for lower states in our DFT code, 6 runs (264 atoms): 33 to 184 s each on one H100.", "HISS single point with a search for lower states in our DFT code, 3 runs (264 atoms): 50 to 82 s each on one H100.", "HISS single point with a search for lower states in our DFT code (264 atoms): 62 s on one H200.", "TASK single point with a search for lower states in our DFT code, 3 runs (264 atoms): 12 to 15 s each on one H100.", "TASK single point with a search for lower states in our DFT code (264 atoms): 92 s on 16 vCPUs (AMD EPYC).", "HSE06 relaxation in our DFT code (528 atoms): 490 s on 60 vCPUs (Intel Xeon)."]}